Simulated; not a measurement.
{"formula": "Ba4PdGa3", "space_group": "Pmm2", "property": "magnetic moments under pressure", "method": {"name": "r²SCAN, from cells of slightly less and more volume with the shape and atoms relaxed, at 0 K", "program": "dft", "known_error": "In our tests of r²SCAN on three strongly magnetic metals, the net moment's fall with pressure was within 12% of the measured one in two of them, but three times too small in YFe₂, and in 29 crystals whose d ln m/d ln V was 1 or more, another meta-GGA found no magnetic order in half, and typically differed by a factor of two in the rest."}, "caution": "Some of these results are doubtful; see the notes after them.", "structure": {"cell": {"a": 4.532, "b": 5.201, "c": 11.547}, "sites": [["Ba", "1a", 0, 0, 0], ["Ba", "1b", 0, 0.5, 0.4865], ["Ba", "1c", 0.5, 0, 0.7042], ["Ba", "1d", 0.5, 0.5, 0.2004], ["Pd", "1a", 0, 0, 0.2955], ["Ga", "1b", 0, 0.5, 0.796], ["Ga", "1c", 0.5, 0, 0.3905], ["Ga", "1d", 0.5, 0.5, 0.9025]], "relaxed_in": "r²SCAN", "starting_structure": "a calculated one from the Alexandria database"}, "values": {"log_moment_slope_with_log_volume": null, "hydrostatic_bulk_modulus_GPa": 25.1}, "ground_state": {"method": "r²SCAN", "program": "dft", "energy_above_hull_meV_per_atom": 37, "magnetic_order": "ferromagnetic", "kind_of_order_is_decided_in_this_method": false}, "notes_on_the_results": {"notes": ["With 2% less and more volume (steps of 0.02 in ln V), and the shape and atoms relaxed, in the same magnetic order, the pressure changes by +0.53 and −0.48 GPa, which is a bulk modulus of 25.1 GPa. Each 1% of volume changes a by 0.29%, b by 0.15% and c by 0.57%.", "The moments are lost when squeezed, so no slope is given. From the squeezed cell to the stretched one, the integral of the spin density's size is 0.000, 0.055 and 0.075 μB per atom.", "Its elastic constants didn't settle whether the structure is mechanically stable, and these results are for it with its symmetry kept.", "The remaining notes are on the crystal's structure and ground state.", "DFT often gives a metal weak moments that the real one lacks, so this one's may not be real."]}, "run_times": {"this_property": ["r²SCAN relaxation in a fixed cell, 8 runs (8 atoms, 336 k-points, spin-polarised): from 81 s (2 steps) to 2.6 min (4 steps) on 16 vCPUs (AMD EPYC), summing to 14 min."]}}